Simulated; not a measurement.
{"formula": "LiSm2MnS5", "space_group": "Cmc2_1", "property": "relaxed structure and formation energy", "method": {"name": "r²SCAN", "program": "our DFT code", "known_error": "On compounds of trivalent lanthanides with 4f in the core in our tests, it missed measured volumes by 1.5% and five formation enthalpies by 0.1 eV per atom on average. Its competing phases and elements may have used any of our builds. Put on one zero, their energies agreed within 0.13 meV per atom in nine of ten, but about one magnetic run in fifty ended in another state."}, "notes": ["A learned potential took the relaxation's first steps, and DFT finished it. No distortion of lower symmetry was looked for, except any that an order of spins or orbitals brings, so the crystal may be unstable against one.", "The hull is built from a list of measured and predicted phases of these elements, in the same method. Most of those were relaxed by a learned potential and then loosely by DFT, which in a few left the potential's cell as it was.", "A label such as Sm1 counts that element's sites, in the structure's order.", "Our list of phases has no other structure of this formula, so none was compared.", "Sm is calculated as trivalent, with its 4f electrons held in the core, so their moment and levels are left out. Its PAW file is pslibrary's, regenerated with an added f projector that was set by agreement with VASP.", "Holding 4f in the core leaves false steps in formation energy from one lanthanide to the next. The energy above the hull mostly cancels these steps. A frozen 4f shell overstates the lanthanides' contraction. In our r²SCAN tests against measured cells, insulators' volumes were typically 2% too large with Pr or Nd and 1 to 2% too small with Dy to Tm, against 0.5% too large with Y, La or Lu. Sm's empty 4f level may really lie below the conduction band, and narrow the gap.", "Its gap is called direct or indirect in the zone of the magnetic cell, which is twice as large as the crystal's primitive cell and folds its bands.", "r²SCAN can choose the wrong magnetic order, or give one to a crystal that really has none."], "caution": "Some of these results are doubtful; see the notes after them.", "values": {"formation_energy_eV_per_atom": -1.853, "energy_above_hull_meV_per_atom": 0, "band_gap_eV": 0.67, "gap_is_direct": true, "least_direct_gap_eV": 0.67, "density_g_per_cm3": 4.93, "volume_Å3_per_atom": 19.58, "magnetic_order_without_4f_moments": "antiferromagnetic", "kind_of_order_is_decided_in_this_method": true, "net_moment_without_4f_moments_μB_per_formula_unit": 0.0, "dimensions_of_bonding": 3, "is_polar": true, "nearest_neighbours_Å": {"Li–S": 2.31, "Mn–S": 2.34, "Sm–S": 2.82}, "neighbours": {"Li": "5 S (1 at 2.31 and 4 at 2.60 Å) and 2 Mn at 2.94 Å", "Sm1": "9 S (8 at 2.85 to 3.20 and 1 at 3.68 Å)", "Sm2": "8 S at 2.82 to 3.26 Å", "Mn": "5 S at 2.34 to 2.40 Å and 2 Li at 2.94 Å [MnS₅ trigonal bipyramid]", "S1": "2 Mn at 2.34 Å (112° apart) and 3 Sm (1 at 2.93, 1 at 2.96 and 1 at 3.68 Å)", "S2": "1 Mn at 2.40 Å, 2 Li at 2.60 Å and 3 Sm (2 at 2.87 and 1 at 3.20 Å)", "S3": "1 Mn at 2.37 Å, 2 Li at 2.60 Å and 3 Sm (2 at 2.85 and 1 at 3.26 Å)", "S4": "1 Li at 2.31 Å and 4 Sm (2 at 2.82 and 2 at 2.87 Å)", "S5": "1 Mn at 2.35 Å and 4 Sm (2 at 2.90 and 2 at 2.94 Å)"}, "shortest_distances_of_other_pairs_Å": {"Li–Sm": 3.74, "Sm–Mn": 3.78, "Li–Li": 3.89, "Sm–Sm": 3.89, "Mn–Mn": 3.89}, "lowest_mixture_of_other_formulas": [{"formula": "Sm2S3", "space_group": "Pnma", "share_of_atoms": 0.556, "formation_energy_eV_per_atom": -2.403, "structure_is_from": "the Materials Project"}, {"formula": "LiMnS2", "space_group": "Pnnm", "share_of_atoms": 0.444, "formation_energy_eV_per_atom": -1.166, "structure_is_from": "our own calculations"}], "energy_above_that_mixture_meV_per_atom": 0}, "structure": {"cell": {"a": 3.889, "b": 16.977, "c": 10.678}, "sites": [["Li", "4a", 0, 0.2225, 0], ["Sm", "4a", 0, 0.1119, 0.3068], ["Sm", "4a", 0, 0.1228, 0.6877], ["Mn", "4a", 0, 0.4075, 0.487], ["S", "4a", 0, 0.0326, 0.0631], ["S", "4a", 0, 0.2993, 0.3421], ["S", "4a", 0, 0.3138, 0.6511], ["S", "4a", 0, 0.3585, 0.9988], ["S", "4a", 0, 0.4819, 0.3015]], "relaxed_in": "r²SCAN", "before_relaxation": {"source": "a calculated one from the Alexandria database", "space_group": "Cmc2_1", "cell": {"a": 3.912, "b": 16.98, "c": 10.676}, "sites": [["Li", "4a", 0, 0.2217, 0], ["Sm", "4a", 0, 0.1119, 0.3054], ["Sm", "4a", 0, 0.1225, 0.6861], ["Mn", "4a", 0, 0.4059, 0.4845], ["S", "4a", 0, 0.0338, 0.0619], ["S", "4a", 0, 0.2989, 0.3403], ["S", "4a", 0, 0.3126, 0.6503], ["S", "4a", 0, 0.3591, 0.9973], ["S", "4a", 0, 0.4818, 0.2996]]}}, "notes_on_the_results": {"notes": ["Through its 5 S, Li shares edges with 2 Li, 6 Sm and 2 Mn, and corners with 4 Sm. Through its 9 S, Sm1 shares faces with 4 Sm, edges with 3 Li, 2 Sm and 4 Mn, and corners with 2 Li, 6 Sm and 1 Mn. Through its 8 S, Sm2 shares faces with 4 Sm, edges with 3 Li, 2 Sm and 2 Mn, and corners with 2 Li, 4 Sm and 3 Mn. Through its 5 S, Mn shares edges with 2 Li and 6 Sm, and corners with 4 Sm and 2 Mn (Mn–S–Mn 112°).", "The formation energy is relative to bcc Li, rhombohedral Sm, antiferromagnetic δ-Mn (lower in r²SCAN than its usual form) and orthorhombic S₈.", "Without a U, the gap in r²SCAN of a compound with moments on an open d shell can be several times too narrow."]}, "run_times": {"relaxation_and_ground_state": ["The learned potential PET-OMat, first guess at the structure, which DFT may not use (18 atoms): 7 s on 4 vCPUs (Intel Xeon).", "Our DFT code, r²SCAN single point (18 atoms, 48 k-points, spin-polarised): 45 s on 4 vCPUs (Intel Xeon).", "Our DFT code, r²SCAN single point, 13 runs (spin-polarised): from 20 s (18 atoms, 270 k-points) to 2.1 min (36 atoms, 80 k-points, light settings) on 16 vCPUs, summing to 11 min.", "Our DFT code, r²SCAN relaxation, 2 runs (spin-polarised): 22 s (18 atoms, 120 k-points, 6 steps) and 2.5 min (36 atoms, 36 k-points, 7 steps) on 16 vCPUs.", "Our DFT code, r²SCAN single point with band energies, 2 runs (36 atoms, 60 k-points, spin-polarised): 83 s (bands at 5 k-points) and 3.7 min (bands at 85 k-points) on 16 vCPUs (Intel Xeon).", "Together these used 5.2 vCPU-hours."]}}